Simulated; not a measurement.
{"material": "amorphous SiO₂/largely crystalline HfO₂ with an oxide layer of 50% Al and 50% Po", "family": "dipole layers between amorphous silica and largely crystalline hafnia", "design": {"dopant": "Al", "codopant": "Po", "share": 50}, "added_cations_1e14_per_cm2": {"Al": 3.63, "Po": 3.63}, "method": "Learned potentials made this structure. NEP89 quenched the two films, and PET-MAD relaxed them, and then, with every mass set to 25 u, melted the middle of the stack at 5000 K, held it at 3200 K for 4.5 ps, cooled it to 1400 K in 9 ps and then to 100 K, and relaxed it. r²SCAN at 500 eV (PAW, Γ point, dipole correction) then relaxed it for up to 12 steps, towards 0.12 eV/Å. Atoms tagged 0 stayed where the potentials put them, and those tagged 2 moved as one body. The undoped stacks' and crystalline oxides' values were calculated beforehand in the DFT code, with the same PAW files. A threshold shift is the vacuum step of a blank, which is the same stack with a layer of HfO₂, less this stack's.", "check_against_measurements": "This method missed its check: for six elements, differences between mean shifts were 0.32 V off, where 0.25 was allowed and predicting no change gives 0.44. That supports a large change's direction, and not its size. The other quantities are unchecked. Measured with Al alone, in other stacks: +40 mV for each 10¹⁴/cm² (Suarez-Segovia et al., IEEE Electron Device Letters), and +0.12 V for 0.56 nm of its oxide (Zheng et al., IEEE Transactions on Electron Devices, 2022). No measured shift was compared for Po.", "limits": "There is no silicon channel, gate metal or fixed charge, and the layer was put at the interface by hand. The potentials have no explicit long-range electrostatics. PET-MAD's energies favour large dipoles more than r²SCAN's do, so it probably exaggerates differences between layers. The slab's free faces can set its gap. The melt's height is fixed by an assumed volume for each oxide, which the added thickness mostly repeats.", "note": "This is one small glass. Its step scatters from glass to glass by 0.6 to 1.2 V, depending on the layer, so only the mean of many is a prediction. A state's shares are as the DFT code divides it among the atoms, and another division would give other shares.", "zero_of_the_shifts": "The blank only adds HfO₂ to HfO₂, which should shift nothing, yet its vacuum step lies 0.26 ± 0.05 V from that of the stack with no layer, for an unknown cause. So the zero of these shifts is unsure by about that much, and those from the blank were mostly more negative than the measured ones.", "threshold_shift_of_all_cells_V": {"mean": -0.625, "standard_error": 0.078, "cells": 123, "mean_from_the_stack_with_no_layer": -0.358}, "r2SCAN": {"vacuum_step_hafnia_less_silica_eV": -0.365, "slab_gap_eV": 3.156, "highest_filled_state_shares": {"O": 0.84, "Si": 0.0, "Hf": 0.01, "Al": 0.01, "Po": 0.14}, "lowest_empty_state_shares": {"O": 0.46, "Si": 0.0, "Hf": 0.04, "Al": 0.01, "Po": 0.48}, "threshold_shift_V": -1.489, "largest_force_left_eV_per_angstrom": 0.11, "dopants": {"Al": {"effective_coordination_number": 3.92, "oxygen_bond_angstrom": 1.772, "share_of_its_oxygens_on_Si": 0.38, "share_of_its_oxygens_on_Hf": 0.31}, "Po": {"effective_coordination_number": 4.08, "oxygen_bond_angstrom": 2.114, "share_of_its_oxygens_on_Si": 0.15, "share_of_its_oxygens_on_Hf": 0.46}}, "Si_O_Si_bridges": 44, "oxygens_on_one_Si": 8, "O_O_bonds": 0}, "structure_from_the_learned_potentials": {"cell_angstrom": [10.5, 10.5, 29.0], "elements": "O O O O O O O O O O Si O O Si O Si O Si Si Si O O Si O Si Si O O O O O O O O O Si Si Si Si O O O O Si Si Si Si O O O O O O Si O Si Si Si O Si Si O O O Si O O O O O O O Hf O O Hf O O O Hf Hf O Hf O Hf Hf Hf Hf O Hf O O Hf O O O Hf Hf Hf O O O O O O O O O O O O Hf Hf O Hf Hf O O O Hf O O Hf O O O O O Hf O O O O O O Hf O O Hf O O O O Hf O O Al Po Po Po O O O O O O O O O Al O Al O Po Al O", "tags": "0000001010011001100101110011100000010111111100110101001010111010101111111112112222111122112121221122222111122212112212111111212121221221221122221111111111111111111111", "positions_angstrom": [[5.554, 1.892, 6.144], [6.562, 4.452, 5.636], [10.26, 9.547, 7.582], [0.335, 1.472, 8.7], [4.855, 10.169, 7.509], [3.696, 0.195, 5.168], [0.236, 4.112, 9.865], [0.95, 10.071, 5.255], [0.165, 8.556, 11.628], [6.982, 8.707, 7.61], [5.445, 3.518, 6.438], [8.12, 8.062, 16.515], [5.158, 1.319, 10.344], [2.313, 3.588, 6.072], [0.058, 5.784, 7.847], [3.561, 6.94, 9.585], [1.158, 0.581, 14.411], [0.138, 5.9, 6.233], [1.889, 1.726, 8.304], [8.353, 9.28, 15.492], [4.656, 7.613, 8.414], [2.388, 5.876, 9.062], [1.542, 9.005, 10.928], [8.079, 3.63, 9.22], [2.177, 0.62, 5.628], [10.296, 10.442, 8.91], [0.178, 3.274, 13.494], [3.583, 9.812, 14.315], [9.354, 2.191, 10.978], [8.821, 9.131, 5.551], [3.919, 3.954, 5.98], [5.776, 3.847, 8.028], [0.394, 7.495, 5.883], [2.238, 0.575, 7.236], [6.264, 9.827, 5.368], [5.853, 0.012, 10.981], [7.304, 8.705, 5.996], [3.885, 2.149, 10.875], [0.776, 5.551, 9.255], [8.598, 4.596, 11.53], [8.978, 10.395, 9.828], [6.669, 5.691, 10.066], [2.701, 8.115, 10.276], [4.568, 5.088, 11.974], [7.601, 5.665, 6.078], [6.919, 4.729, 8.832], [8.759, 0.694, 11.238], [2.256, 9.855, 12.095], [7.612, 5.646, 7.701], [4.282, 6.225, 10.838], [9.173, 5.46, 5.632], [7.231, 0.52, 11.62], [2.057, 3.175, 7.619], [10.387, 9.056, 6.039], [1.09, 9.94, 9.727], [5.102, 0.3, 6.024], [7.429, 5.727, 11.513], [5.566, 8.991, 8.374], [3.645, 5.082, 13.267], [3.619, 10.353, 12.841], [9.232, 3.671, 10.352], [7.103, 7.134, 5.541], [6.155, 5.37, 12.478], [1.957, 2.213, 5.206], [9.966, 7.096, 11.654], [1.336, 4.87, 5.722], [6.001, 9.396, 9.852], [8.3, 7.101, 11.694], [4.331, 3.674, 11.149], [0.032, 6.58, 10.23], [2.734, 1.891, 9.734], [0.723, 5.701, 15.443], [4.733, 2.901, 17.707], [6.545, 2.213, 18.421], [8.323, 7.022, 20.154], [1.29, 7.285, 22.3], [1.538, 8.929, 16.252], [8.303, 4.473, 19.953], [8.29, 5.919, 23.776], [10.04, 4.62, 23.404], [4.792, 2.036, 22.303], [4.792, 5.916, 23.772], [10.051, 5.651, 19.677], [8.2, 9.832, 19.936], [1.281, 3.133, 18.328], [8.295, 8.344, 18.509], [6.538, 9.869, 23.402], [6.543, 4.623, 23.403], [10.005, 7.024, 18.2], [6.532, 0.6, 19.683], [6.539, 8.396, 22.01], [1.384, 3.033, 16.251], [1.289, 2.034, 22.304], [2.806, 4.601, 17.752], [1.289, 8.725, 23.825], [8.288, 0.667, 23.779], [4.854, 8.337, 18.514], [10.019, 0.458, 19.658], [10.038, 9.87, 23.403], [3.041, 3.146, 22.018], [10.04, 3.146, 22.016], [8.287, 8.726, 23.822], [4.794, 3.476, 23.829], [1.626, 9.809, 19.47], [1.34, 4.529, 19.843], [3.055, 7.354, 18.249], [7.098, 4.842, 17.88], [4.787, 0.667, 23.774], [10.04, 8.396, 22.013], [3.04, 8.397, 22.012], [4.962, 9.839, 12.131], [8.29, 7.284, 22.297], [3.078, 5.682, 19.544], [9.315, 0.02, 15.891], [4.789, 7.285, 22.298], [3.041, 4.62, 23.405], [10.003, 9.505, 18.254], [1.291, 5.915, 23.773], [4.75, 6.98, 20.196], [6.509, 5.67, 19.701], [7.82, 3.34, 16.105], [1.258, 1.789, 20.161], [1.134, 8.24, 18.331], [6.56, 9.856, 17.974], [8.291, 3.477, 23.829], [8.341, 1.793, 20.138], [10.037, 5.867, 21.817], [3.0, 1.943, 18.221], [8.29, 2.034, 22.304], [4.666, 9.844, 19.749], [1.29, 3.474, 23.832], [3.033, 0.618, 21.818], [6.902, 9.846, 15.083], [3.04, 5.869, 21.818], [10.036, 0.618, 21.819], [3.073, 0.681, 19.787], [4.79, 8.724, 23.826], [6.537, 0.618, 21.818], [8.355, 3.138, 18.428], [1.247, 7.056, 20.109], [1.287, 0.666, 23.777], [6.542, 5.868, 21.815], [6.543, 3.147, 22.015], [3.039, 9.872, 23.403], [3.496, 1.486, 12.383], [3.519, 6.967, 15.384], [10.049, 6.739, 14.53], [10.167, 3.82, 15.469], [0.813, 1.532, 12.716], [2.997, 5.054, 15.356], [10.025, 1.861, 18.208], [5.054, 1.406, 16.499], [8.725, 5.623, 14.832], [4.798, 1.791, 20.226], [9.628, 0.325, 12.551], [4.446, 9.173, 16.708], [4.888, 4.204, 16.094], [6.474, 7.226, 18.378], [10.042, 4.35, 17.974], [5.784, 10.348, 16.356], [4.836, 4.538, 19.374], [0.312, 9.855, 15.315], [9.695, 8.5, 14.6], [6.914, 5.13, 15.868], [3.2, 8.682, 15.589], [0.051, 6.366, 12.924]]}, "structure_after_r2SCAN": {"cell_angstrom": [10.5, 10.5, 29.0], "elements": "O O O O O O O O O O Si O O Si O Si O Si Si Si O O Si O Si Si O O O O O O O O O Si Si Si Si O O O O Si Si Si Si O O O O O O Si O Si Si Si O Si Si O O O Si O O O O O O O Hf O O Hf O O O Hf Hf O Hf O Hf Hf Hf Hf O Hf O O Hf O O O Hf Hf Hf O O O O O O O O O O O O Hf Hf O Hf Hf O O O Hf O O Hf O O O O O Hf O O O O O O Hf O O Hf O O O O Hf O O Al Po Po Po O O O O O O O O O Al O Al O Po Al O", "tags": "0000001010011001100101110011100000010111111100110101001010111010101111111112112222111122112121221122222111122212112212111111212121221221221122221111111111111111111111", "positions_angstrom": [[5.554, 1.892, 6.144], [6.562, 4.452, 5.636], [10.26, 9.547, 7.582], [0.335, 1.472, 8.7], [4.855, 10.169, 7.509], [3.696, 0.195, 5.168], [0.235, 4.109, 9.864], [0.95, 10.071, 5.255], [0.116, 8.61, 11.552], [6.982, 8.707, 7.61], [5.445, 3.518, 6.438], [8.292, 8.438, 16.677], [5.206, 1.406, 10.401], [2.313, 3.588, 6.072], [0.058, 5.784, 7.847], [3.554, 6.963, 9.607], [1.295, 0.803, 14.438], [0.138, 5.9, 6.233], [1.889, 1.726, 8.304], [8.533, 9.62, 15.62], [4.656, 7.613, 8.414], [2.376, 5.9, 9.087], [1.541, 9.047, 10.937], [8.08, 3.637, 9.212], [2.177, 0.62, 5.628], [10.296, 10.442, 8.91], [0.002, 3.337, 13.667], [3.639, 9.973, 14.353], [9.327, 2.224, 10.994], [8.821, 9.131, 5.551], [3.919, 3.954, 5.98], [5.776, 3.847, 8.028], [0.394, 7.495, 5.883], [2.238, 0.575, 7.236], [6.264, 9.827, 5.368], [5.861, 0.053, 10.994], [7.304, 8.705, 5.996], [3.886, 2.202, 10.881], [0.769, 5.559, 9.265], [8.596, 4.63, 11.52], [9.0, 10.412, 9.855], [6.662, 5.697, 10.056], [2.699, 8.152, 10.279], [4.543, 5.15, 12.041], [7.601, 5.665, 6.078], [6.919, 4.729, 8.832], [8.79, 0.709, 11.272], [2.225, 9.852, 12.152], [7.612, 5.646, 7.701], [4.27, 6.265, 10.868], [9.173, 5.46, 5.632], [7.263, 0.481, 11.648], [2.057, 3.175, 7.619], [10.387, 9.056, 6.039], [1.116, 9.976, 9.718], [5.102, 0.3, 6.024], [7.413, 5.751, 11.508], [5.566, 8.991, 8.374], [3.674, 5.202, 13.367], [3.588, 10.414, 12.848], [9.223, 3.692, 10.35], [7.103, 7.134, 5.541], [6.155, 5.4, 12.476], [1.957, 2.213, 5.206], [9.942, 7.145, 11.656], [1.336, 4.87, 5.722], [5.98, 9.45, 9.843], [8.278, 7.128, 11.684], [4.268, 3.732, 11.207], [0.009, 6.554, 10.261], [2.762, 1.904, 9.717], [0.928, 6.034, 15.468], [4.929, 3.266, 17.917], [6.752, 2.652, 18.597], [8.493, 7.472, 20.314], [1.467, 7.748, 22.469], [1.729, 9.266, 16.423], [8.497, 4.909, 20.176], [8.466, 6.382, 23.945], [10.217, 5.083, 23.574], [4.969, 2.499, 22.472], [4.969, 6.379, 23.941], [10.231, 6.09, 19.858], [8.37, 10.275, 20.098], [1.444, 3.568, 18.481], [8.475, 8.78, 18.676], [6.715, 10.332, 23.571], [6.719, 5.086, 23.572], [10.192, 7.457, 18.373], [6.713, 1.037, 19.852], [6.715, 8.859, 22.179], [1.507, 3.427, 16.392], [1.466, 2.497, 22.473], [2.935, 5.064, 17.863], [1.465, 9.188, 23.994], [8.464, 1.13, 23.948], [5.024, 8.779, 18.676], [10.199, 0.902, 19.834], [10.214, 10.333, 23.572], [3.218, 3.608, 22.188], [10.217, 3.609, 22.186], [8.464, 9.188, 23.991], [4.97, 3.939, 23.998], [1.809, 10.26, 19.638], [1.535, 4.978, 19.996], [3.233, 7.793, 18.406], [7.41, 5.369, 18.092], [4.963, 1.13, 23.944], [10.217, 8.859, 22.182], [3.216, 8.86, 22.182], [4.925, 9.896, 12.117], [8.466, 7.747, 22.467], [3.256, 6.138, 19.707], [9.521, 0.345, 15.996], [4.966, 7.747, 22.467], [3.218, 5.083, 23.574], [10.182, 9.945, 18.429], [1.467, 6.378, 23.942], [4.922, 7.439, 20.359], [6.694, 6.131, 19.887], [8.008, 3.774, 16.341], [1.427, 2.25, 20.318], [1.308, 8.679, 18.519], [6.746, 10.285, 18.128], [8.467, 3.94, 23.998], [8.528, 2.233, 20.312], [10.214, 6.33, 21.986], [3.156, 2.376, 18.376], [8.467, 2.496, 22.474], [4.84, 10.311, 19.883], [1.466, 3.937, 24.002], [3.209, 1.081, 21.987], [7.086, 10.213, 15.222], [3.217, 6.332, 21.988], [10.212, 1.081, 21.989], [3.238, 1.135, 19.964], [4.966, 9.187, 23.995], [6.714, 1.081, 21.988], [8.556, 3.584, 18.641], [1.431, 7.508, 20.274], [1.464, 1.128, 23.946], [6.718, 6.331, 21.984], [6.719, 3.61, 22.185], [3.215, 10.334, 23.572], [3.443, 1.52, 12.349], [3.664, 7.249, 15.526], [10.196, 7.026, 14.592], [10.258, 4.17, 15.608], [0.767, 1.721, 12.801], [3.122, 5.348, 15.587], [10.195, 2.288, 18.368], [5.24, 1.778, 16.693], [8.875, 5.963, 15.026], [4.966, 2.264, 20.352], [9.695, 0.407, 12.583], [4.655, 9.527, 16.805], [5.131, 4.604, 16.358], [6.637, 7.674, 18.544], [10.223, 4.788, 18.143], [5.982, 10.729, 16.512], [5.018, 5.012, 19.488], [0.506, 10.128, 15.452], [9.875, 8.792, 14.733], [7.077, 5.564, 16.128], [3.382, 8.963, 15.744], [0.041, 6.516, 12.974]]}, "run_times": ["melt and quench of 2 cells with the learned potential PET-MAD, 64 runs (166 atoms): 2,505 to 5,119 s each on 4 vCPUs (AMD EPYC, Intel Xeon).", "r²SCAN relaxation, 127 runs (166 atoms): 404 to 3,787 s each on 16 vCPUs (AMD EPYC, Intel Xeon).", "HSE06 single point, 4 runs (166 atoms): 652 to 1,815 s each on 16 vCPUs (AMD EPYC, Intel Xeon)."]}